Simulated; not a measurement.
{"formula": "K3SbSe4", "space_group": "R3c", "property": "phonon spectrum", "method": {"name": "harmonic phonons by finite displacements in r²SCAN+rVV10", "program": "The DFT code for the forces and phonopy 4.13 for the interpolation, with our own scripts for the force constants and sums", "known_error": "In our tests of r²SCAN on insulators without moments, the highest optical frequency at Γ, without any longitudinal shift, was typically 1.3% from the measured one (91 crystals) and the entropy at 298 K 1.2% (62), with nine in ten within about 6 and 4%, but one soft polar mode was 30% too low."}, "notes": ["The force constants are from frozen waves at 4 distinct wavevectors, on a superlattice that is at least 15 Å across.", "The LO–TO splitting is from Born charges and ε∞ found by perturbation theory with r²SCAN.", "The optical frequencies at Γ are without the shift of the longitudinal modes.", "The sums over the modes are given whether or not the crystal survives to each temperature, and leave out anharmonicity and thermal expansion.", "An instability between the calculated wavevectors could be missed, as could a weak one to a uniform strain.", "The Debye temperature is that of a Debye spectrum with the same mean frequency, and can lie far from the usual one, which rests on the sound waves.", "The dispersion's lines are in the reciprocal axes of the conventional cell, and run from Γ up to the wave that doubles the primitive cell. A point with * is interpolated, which is least sure for the lowest branches, and can make a real mode imaginary. At ζ = 0 the longitudinal modes have their shift for that direction.", "Wavevectors q are in the reciprocal axes of the conventional cell.", "The values leave out spin–orbit coupling.", "The remaining notes are on the crystal's structure and ground state.", "The gap in r²SCAN+rVV10 is typically 20 to 30% too narrow, by our tests."], "values": {"has_imaginary_modes": false, "highest_frequency_cm-1": 261, "optical_frequencies_at_gamma_cm-1": [21, 21, 44, 47, 47, 50, 57, 57, 63, 70, 78, 78, 98, 100, 100, 102, 102, 105, 106, 106, 108, 108, 113, 113, 113, 125, 126, 126, 133, 133, 134, 148, 152, 152, 153, 157, 157, 199, 200, 243, 243, 249, 254, 254, 260], "highest_longitudinal_frequency_at_gamma_cm-1": 261, "frequencies_at_zone_boundary_cm-1": {"q = (1/2, 0, 1/2)": [20, 20, 23, 23, 42, 42, 47, 47, 52, 52, 60, 60, 84, 84, 86, 86, 89, 89, 97, 97, 106, 106, 109, 109, 111, 111, 117, 117, 126, 126, 129, 129, 136, 136, 152, 152, 155, 155, 160, 160, 200, 200, 247, 247, 250, 250, 258, 258], "q = (0, 1/2, 1)": [29, 32, 35, 41, 42, 45, 48, 51, 54, 56, 57, 58, 75, 79, 85, 89, 90, 93, 94, 100, 101, 103, 108, 111, 111, 115, 116, 119, 121, 124, 126, 129, 135, 136, 153, 153, 157, 157, 158, 158, 200, 200, 244, 246, 249, 253, 253, 258], "q = (0, 0, 3/2)": [44, 44, 44, 44, 45, 45, 54, 54, 54, 54, 56, 56, 77, 77, 77, 77, 90, 90, 96, 96, 96, 96, 114, 114, 114, 114, 121, 121, 127, 127, 129, 129, 129, 129, 154, 154, 157, 157, 157, 157, 200, 200, 249, 249, 249, 249, 254, 254]}, "dispersion_cm-1": {"(ζ, 0, 0)": {"ζ = 0": [0, 0, 0, 21, 21, 44, 47, 47, 50, 57, 57, 63, 70, 78, 83, 98, 100, 101, 102, 102, 105, 105, 106, 108, 108, 113, 113, 113, 125, 126, 126, 133, 134, 134, 148, 152, 152, 153, 157, 174, 199, 200, 243, 249, 253, 254, 256, 260], "ζ = 3/4*": [30, 33, 34, 38, 39, 47, 49, 49, 52, 54, 56, 59, 80, 82, 87, 88, 89, 92, 93, 97, 97, 99, 110, 111, 113, 114, 118, 122, 123, 124, 130, 130, 132, 134, 154, 154, 156, 156, 157, 158, 200, 200, 246, 248, 248, 251, 253, 258], "ζ = 3/2": [29, 32, 35, 41, 42, 45, 48, 51, 54, 56, 57, 58, 75, 79, 85, 89, 90, 93, 94, 100, 101, 103, 108, 111, 111, 115, 116, 119, 121, 124, 126, 129, 135, 136, 153, 153, 157, 157, 158, 158, 200, 200, 244, 246, 249, 253, 253, 258]}, "(ζ, ζ, 0)": {"ζ = 0": [0, 0, 0, 21, 21, 44, 47, 47, 50, 57, 57, 63, 70, 78, 83, 98, 100, 101, 102, 102, 105, 105, 106, 108, 108, 113, 113, 113, 125, 126, 126, 133, 134, 134, 148, 152, 152, 153, 157, 174, 199, 200, 243, 249, 253, 254, 256, 260], "ζ = 1/3*": [22, 28, 34, 35, 38, 42, 45, 46, 53, 56, 57, 59, 83, 85, 86, 88, 88, 93, 96, 100, 101, 101, 108, 109, 111, 114, 116, 120, 121, 126, 127, 129, 134, 136, 152, 154, 155, 156, 157, 163, 199, 200, 245, 247, 250, 251, 255, 258], "ζ = 1/2": [29, 32, 35, 41, 42, 45, 48, 51, 54, 56, 57, 58, 75, 79, 85, 89, 90, 93, 94, 100, 101, 103, 108, 111, 111, 115, 116, 119, 121, 124, 126, 129, 135, 136, 153, 153, 157, 157, 158, 158, 200, 200, 244, 246, 249, 253, 253, 258]}, "(0, 0, ζ)": {"ζ = 0": [0, 0, 0, 21, 21, 44, 47, 47, 50, 57, 57, 63, 77, 78, 78, 98, 100, 100, 102, 102, 105, 105, 105, 108, 108, 113, 113, 116, 125, 126, 126, 133, 133, 134, 148, 152, 152, 157, 157, 171, 199, 200, 243, 243, 254, 254, 260, 261], "ζ = 3/4*": [28, 28, 33, 33, 39, 44, 48, 48, 49, 56, 56, 62, 84, 84, 84, 88, 88, 95, 95, 95, 99, 99, 108, 113, 113, 116, 116, 120, 127, 127, 127, 133, 133, 133, 151, 155, 155, 156, 156, 160, 200, 200, 245, 245, 252, 252, 254, 259], "ζ = 3/2": [44, 44, 44, 44, 45, 45, 54, 54, 54, 54, 56, 56, 77, 77, 77, 77, 90, 90, 96, 96, 96, 96, 114, 114, 114, 114, 121, 121, 127, 127, 129, 129, 129, 129, 154, 154, 157, 157, 157, 157, 200, 200, 249, 249, 249, 249, 254, 254]}}, "density_of_states": {"bin_width_cm-1": 20, "percent_of_modes": [1, 8, 15, 2, 17, 14, 14, 11, 1, 4, 0, 0, 12, 0]}, "mean_frequency_cm-1": 119, "mean_frequency_by_element_cm-1": {"K": 109, "Sb": 158, "Se": 118}, "debye_temperature_of_the_mean_frequency_K": 229, "widest_gap_cm-1": 43, "branch_groups": [{"branches": 12, "range_cm-1": [0, 63], "kinetic_energy_percent": {"Se": 59, "K": 27, "Sb": 15}}, {"branches": 22, "range_cm-1": [70, 137], "kinetic_energy_percent": {"Se": 48, "K": 46}}, {"branches": 6, "range_cm-1": [148, 174], "kinetic_energy_percent": {"K": 76, "Se": 24}}, {"branches": 2, "range_cm-1": [199, 200], "kinetic_energy_percent": {"Se": 100}}, {"branches": 6, "range_cm-1": [243, 261], "kinetic_energy_percent": {"Sb": 50, "Se": 49}}], "zero_point_energy_meV_per_atom": 22.2, "vibrational_free_energy_meV_per_atom": {"50 K": 21, "100 K": 13, "200 K": -15, "298 K": -54, "600 K": -220, "1000 K": -500}, "vibrational_entropy_J_per_K_mol_atoms": {"50 K": 8.2, "100 K": 19.1, "200 K": 34.0, "298 K": 43.4, "600 K": 60.6, "1000 K": 73.2}, "isochoric_heat_capacity_J_per_K_mol_atoms": {"50 K": 11.9, "100 K": 19.2, "200 K": 23.1, "298 K": 24.1, "600 K": 24.7, "1000 K": 24.9}, "isochoric_specific_heat_at_298_K_J_per_g_K": 0.347, "mean_on_site_force_constant_N_per_m": {"K": 31, "Sb": 244, "Se": 86}, "rms_displacement_along_one_axis_at_298_K_Å": {"K": 0.204, "Sb": 0.136, "Se": 0.163}, "rms_displacement_along_one_axis_at_0_K_Å": {"K": 0.072, "Sb": 0.041, "Se": 0.053}, "rms_displacement_by_axis_at_298_K_Å": {"K": {"c": 0.217, "perpendicular to c": 0.196}, "Sb": {"c": 0.134, "perpendicular to c": 0.136}, "Se": {"c": 0.162, "perpendicular to c": 0.163}}}, "structure": {"cell": {"a": 11.426, "c": 13.335}, "sites": [["K", "18b", 0.0058, 0.4723, 0], ["Sb", "6a", 0, 0, 0.0069], ["Se", "6a", 0, 0, 0.3202], ["Se", "18b", 0.0951, 0.5296, 0.735]], "relaxed_in": "r²SCAN+rVV10", "starting_structure": "a measured one from the Crystallography Open Database"}, "ground_state": {"method": "r²SCAN+rVV10", "program": "dft", "energy_above_hull_meV_per_atom": 0, "magnetic_order": "none"}, "notes_on_the_results": {"notes": ["The zone's boundary is listed only where a wave doubles the cell. The softest mode there has 50% of its kinetic energy on Se, 35% on K and 15% on Sb. K moves furthest."]}, "run_times": {"this_property": ["r²SCAN+rVV10 single point (16 atoms, 4×4×4 k-mesh): 35 s on 4 vCPUs (AMD EPYC).", "r²SCAN+rVV10 single point, 72 runs: from 16 s (16 atoms, 4×4×4 k-mesh) to 44 s (32 atoms, 32 k-points) on 16 vCPUs, summing to 38 min.", "r²SCAN DFPT permittivity and Born charges with their ground state (16 atoms, 32 k-points, further k-points of its own for the field's response): 18 s on 16 vCPUs (AMD EPYC).", "phonopy, phonon spectrum and thermal properties from given force constants (16 atoms): 3 s on 4 vCPUs (AMD EPYC).", "phonopy, phonon density of states from given force constants (16 atoms): 2 s on 4 vCPUs (AMD EPYC).", "phonopy, phonon dispersion from given force constants (16 atoms): 2 s on 4 vCPUs (AMD EPYC).", "Together these used 10 vCPU-hours."]}}